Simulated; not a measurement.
{"formula": "CeRhGe", "space_group": "Pnma", "property": "surface energy and work function", "of": {"face": "(1 0 1)", "termination": "Ce, with CeGe at 0.16 Å beneath it as cut"}, "method": {"name": "r²SCAN on a slab", "program": "dft"}, "notes": ["The cut breaks 13.1 Ce–Ce (3.30 to 3.90 Å), 13.1 Ce–Ge (3.10 to 3.12 Å), 4.4 Ce–Rh (3.12 Å) and 4.4 Rh–Ge (2.57 Å) bonds per nm², for the two new faces together.", "The slab is bare and stoichiometric. A learned potential (PET-OMat) chose its cut and starting positions, from which r²SCAN relaxed it.", "The remaining notes are on the crystal's structure and ground state.", "A real form can lie above another if it is made at high pressure or temperature. DFT can also misrank two forms, as r²SCAN puts rutile above anatase, and hcp Co above bcc.", "r²SCAN leaves the 4f electron of trivalent Ce at the Fermi level, which can make an insulator a metal. A partly filled 4f shell has several states in r²SCAN, and a calculation can end in one that is up to 0.1 eV per atom above the lowest.", "r²SCAN can give a metal moments that are too large, or that the real one lacks, and can choose the wrong order."], "caution": "Some of these results are doubtful; see the notes after them.", "values": {"surface_energy_J_per_m2": null, "work_function_eV": null}, "structure": {"cell": {"a": 7.481, "b": 4.453, "c": 7.023}, "sites": [["Ce", "4c", 0.0147, 0.25, 0.1724], ["Rh", "4c", 0.3657, 0.25, 0.9318], ["Ge", "4c", 0.1982, 0.25, 0.6122]], "relaxed_in": "r²SCAN", "starting_structure": "a measured one from the Crystallography Open Database", "slab": {"atoms": 36, "thickness_A": 15.4, "surface_cell": {"a": 4.45, "b": 10.26, "gamma": 90.0}}}, "ground_state": {"method": "r²SCAN", "program": "dft", "energy_above_hull_meV_per_atom": 25, "magnetic_order": "antiferromagnetic", "kind_of_order_is_decided_in_this_method": false}, "notes_on_the_results": {"notes": ["Those differ slightly, which adds to the error of any difference between the runs, and can by itself fail a check.", "The slab, or the cell that it's set against, may not have kept the crystal's state of spins and orbitals. So its figures are unreliable, and none is given as a value.", "The remaining notes are on the crystal's structure and ground state.", "Started from a learned potential's guess instead, DFT relaxes the crystal into another form, with space group Pnma and 19.77 Å³ per atom, which is 3 meV per atom lower.", "The crystal lies 25 meV per atom above another structure of this formula, one from Alexandria in space group Pmmn."], "on_the_method": {"known_error": "None applies, since it gives no value."}}, "run_times": {"this_property": ["The learned potential PET-OMat, first guess at the structure, which DFT may not use (12 atoms): 10 s on 4 vCPUs (AMD EPYC).", "The learned potential PET-OMat, screening and relaxations of candidate slabs, 3 runs (at most 96 atoms): from 39 s (1 face) to 6.8 min (15 faces) on 16 vCPUs, summing to 8.5 min.", "r²SCAN relaxation in a fixed cell, with its SCF unconverged, 3 runs (spin-polarised, cell with vacuum): from 29 min (24 atoms, 45 k-points) to 35 min (36 atoms, 36 k-points) on 16 vCPUs (Intel Xeon), summing to 94 min.", "r²SCAN relaxation in a fixed cell, 3 runs (spin-polarised, cell with vacuum): from 1.8 h (24 atoms, 45 k-points, 6 steps) to 5.0 h (36 atoms, 36 k-points, 5 steps) on 32 vCPUs (Intel Xeon), summing to 9.4 h.", "r²SCAN single point (36 atoms, 78 k-points, spin-polarised, cell with vacuum): 12 min on one H100 GPU.", "r²SCAN single point, 2 runs (24 atoms, 104 k-points, spin-polarised, cell with vacuum): 76 min to 1.8 h each on 32 vCPUs (Intel Xeon).", "r²SCAN single point, 3 runs (12 atoms, spin-polarised): from 94 s (936 k-points) to 2.6 min (1,014 k-points) on 16 vCPUs (Intel Xeon), summing to 5.9 min.", "r²SCAN single point, with its SCF unconverged, 2 runs (24 atoms, 104 k-points, spin-polarised, cell with vacuum): 22 to 33 min each on 16 vCPUs (AMD EPYC).", "Together these used 443 vCPU-hours and 12 min of an H100.", "These runs were for 3 cuts of its faces together."]}}